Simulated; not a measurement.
{"formula": "Ag2Ta4O11", "space_group": "R-3c", "property": "refractive index and optical absorption", "method": {"name": "r²SCAN by independent particles, moved to HSE06's gap, without excitons, local fields, phonons or spin–orbit coupling", "program": "dft", "known_error": "In our tests on 54 crystals with direct gaps over 1.2 eV, it missed the refractive index measured below the gap by 3% on average, while Abbe numbers were about a quarter too high, and absorption near the edge was often only half the measured."}, "notes": ["The onsets share the error of HSE06's gap. In our tests on 35 oxides of early transition metals to which it gave over 4 eV, HSE06's gap was always wider than the measured one, mostly an edge of absorption, by 1.0 eV on average.", "The remaining notes are on the crystal's structure and ground state.", "r²SCAN puts Cu's and Ag's filled d levels too high, so such a compound's gap is typically 0.8 to 1.5 eV too narrow, and can close."], "values": {"refractive_index_at_long_wavelengths": 2.21, "electronic_permittivity": 4.89, "refractive_index_at_589_nm": 2.27, "refractive_index_at_589_nm_by_polarisation": {"across c": 2.24, "along c": 2.34}, "birefringence_at_long_wavelengths": 0.08, "birefringence_at_589_nm": 0.098, "abbe_number": 26, "onset_of_direct_absorption_at_1_per_μm_eV": 4.43, "onset_above_band_gap_eV": 0.3, "onset_of_direct_absorption_at_10_per_μm_eV": 4.57, "direct_absorption_at_589_nm_per_μm": 0, "efficiency_of_an_ideal_solar_cell_0.5_μm_thick_by_direct_absorption_percent": 0.0}, "structure": {"cell": {"a": 6.213, "c": 36.957}, "sites": [["Ag", "12c", 0, 0, 0.1707], ["Ta", "6b", 0, 0, 0], ["Ta", "18e", 0.3635, 0, 0.25], ["O", "12c", 0, 0, 0.0932], ["O", "18e", 0.752, 0, 0.25], ["O", "36f", 0.0347, 0.2768, 0.531]], "relaxed_in": "r²SCAN", "starting_structure": "a calculated one from the Materials Project"}, "ground_state": {"method": "r²SCAN", "program": "dft", "energy_above_hull_meV_per_atom": 0, "magnetic_order": "none"}, "notes_on_the_results": {"notes": ["Every transition is moved up by 1.24 eV, which makes the least direct gap 4.20 eV, as in HSE06. The band gap in HSE06 is 4.13 eV, and without phonons nothing is absorbed between the two.", "The transition across r²SCAN's least direct gap, at Γ, is forbidden or nearly so: its Kane energy 2|p|²/m is under 0.01 eV. The first transition at that point whose mean Kane energy is 1 eV or more lies 0.54 eV higher.", "Some polarisation reaches 1 per μm at 4.38 eV, and at 4.46 eV all of them do, a spread of 0.09 eV. By axis, it is first reached at 4.38 eV across c and 4.46 eV along c.", "Up to 11 eV, the mean ε₂, smoothed, has peaks of 7.7 at 6.8 eV and 4.6 at 9.8 eV."]}, "run_times": {"this_property": ["HSE06 single point with band energies (34 atoms, 32 k-points, bands at 2 k-points): 58 s on 16 vCPUs (AMD EPYC).", "r²SCAN single point with independent-particle optics, 2 runs (34 atoms, 49 k-points): 33 s (1 k-point for the optics, 91 empty bands) and 9.3 min (133 empty bands) on 4 vCPUs (AMD EPYC).", "Together these used 55 vCPU-minutes."]}}